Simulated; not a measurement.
{"formula": "Sc2Cr3Si4", "space_group": "P4_12_12", "property": "altermagnetism and spin splitting", "method": {"name": "r²SCAN", "program": "The DFT code and BoltzTraP2 26.3.1", "known_error": "Its classing of a given order agreed with a second analysis for all 137 antiferromagnets in our tests, and r²SCAN overstated the largest splitting by 40% in the one metal that we set against photoemission (Yang et al., arXiv:2405.12575)."}, "notes": ["A mean splitting is over a k-mesh with points where symmetry allows no splitting, which in our tests made it typically 5% too low, and can hide most of a small one.", "The remaining notes are on the crystal's structure and ground state.", "r²SCAN can give a metal moments that are too large, or that the real one lacks, and can choose the wrong order."], "values": {"is_altermagnet": true, "largest_spin_moment_within_a_sphere_μB": 2.23, "wave_type": "d", "mean_splitting_in_the_top_1_eV_of_filled_states_eV": 0.026, "mean_splitting_in_the_bottom_1_eV_of_empty_states_eV": 0.027, "largest_splitting_in_those_filled_states_eV": 0.205, "largest_spin_polarisation_of_a_current_percent": 34, "is_clearly_below_other_sorts_of_order": false}, "structure": {"cell": {"a": 6.527, "c": 12.246}, "sites": [["Sc", "8b", 0.0046, 0.3368, 0.2195], ["Cr", "4a", 0.1651, 0.1651, 0], ["Cr", "8b", 0.0006, 0.1746, 0.6189], ["Si", "8b", 0.0294, 0.2841, 0.8106], ["Si", "8b", 0.123, 0.7981, 0.9304]], "relaxed_in": "r²SCAN", "starting_structure": "a calculated one from the Open Quantum Materials Database"}, "ground_state": {"method": "r²SCAN", "program": "dft", "energy_above_hull_meV_per_atom": 0, "magnetic_order": "antiferromagnetic"}, "notes_on_the_results": {"notes": ["In the calculated order, spins are opposed in all of the Cr1–Cr2 pairs at 2.86 Å and in none at 2.91 Å. An element's sites are numbered as they come in the structure. The real crystal's pattern can be another.", "It is an altermagnet, of d-wave type. No translation or inversion takes one spin's atoms to the other's, but a fourfold screw rotation does. So the two spins' bands are split, with a sign that changes across two surfaces through Γ. Of the orders that were searched, the best that isn't an altermagnet lies 12 meV per Cr higher. An order that alternates from cell to cell is no altermagnet. For each of the 5 distinct ways to double the cell, the one that is most like this order was also run, with no atom moved from this order's own relaxed structure. The one that alternates across the (100) planes couldn't be compared, since a run failed or didn't keep the moments. So the altermagnet isn't ranked against other sorts of order.", "The splittings leave out spin–orbit coupling, and are between each band and the same band of the other spin at its k-point. The largest splitting found in the top 1 eV of the filled states is 0.20 eV, between −0.23 and −0.03 eV from the Fermi level, at a point near k = (0.38, 0.29, 0). Bands are paired in order of energy, which understates a splitting where they cross. By BoltzTraP2, at 300 K and with one relaxation time for both spins, a current is polarised by up to 34%, one way along [1 1 0] and the other way along [1 −1 0]. Here k is in the reciprocal axes of the conventional cell."]}, "run_times": {"this_property": ["BoltzTraP2, band interpolation and Boltzmann transport for one spin (36 atoms, 13 bands, 80 irreducible k-points): 2 s on 16 vCPUs (AMD EPYC).", "r²SCAN single point, 3 runs (spin-polarised): from 90 s (36 atoms, 128 k-points) to 14 min (72 atoms, 64 k-points) on 16 vCPUs (AMD EPYC), summing to 22 min.", "r²SCAN single point, with its SCF unconverged, 5 runs (72 atoms, spin-polarised): from 2.1 h to 4.8 h (both of those: 64 k-points) on 16 vCPUs (AMD EPYC), summing to 15 h.", "r²SCAN single point, out of memory, 3 runs (72 atoms, spin-polarised): from 3 s (4×4×4 k-mesh) to 6 s (64 k-points) on 32 vCPUs (AMD EPYC), summing to 13 s.", "r²SCAN single point, unfinished (72 atoms, 4×4×4 k-mesh, spin-polarised): 5.0 h on 16 vCPUs (AMD EPYC).", "Together these used 330 vCPU-hours."]}}